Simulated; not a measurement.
{"formula": "BaSr2S3", "space_group": "P-3m1", "property": "large polarons", "method": {"name": "r²SCAN+rVV10, by Fröhlich's model and Feynman's solution of it, from the band masses, the Born charges and the vibrations at Γ, with the response to a field in r²SCAN", "program": "dft", "known_error": "In our tests on six simple semiconductors and halides, the electrons' coupling lay within 20% of the value that follows from measurements in five (listed by Devreese, arXiv:cond-mat/0004497) and was half of it in CuCl (whose measured phonon we took from memory), and holes, edges of d or f bands and compounds of Pb, Bi or Po weren't tested."}, "notes": ["Masses are in electron masses, at the polar phonons' energy from each band edge, and α is the Fröhlich coupling. The model leaves out short-range forces, which can trap a carrier whatever its α.", "The remaining notes are on the crystal's structure and ground state.", "The gap in r²SCAN+rVV10 is typically 20 to 30% too narrow, by our tests."], "values": {"electron_frohlich_coupling": 1.89, "electron_polaron_binding_meV": 67, "electron_polaron_mass_m_e": 0.65, "hole_frohlich_coupling": 2.56, "hole_polaron_binding_meV": 92, "hole_polaron_mass_m_e": 1.4, "mean_longitudinal_polar_phonon_meV": 35}, "structure": {"cell": {"a": 4.338, "c": 10.658}, "sites": [["Ba", "1a", 0, 0, 0], ["Sr", "2d", "1/3", "2/3", 0.3396], ["S", "1b", 0, 0, 0.5], ["S", "2d", "1/3", "2/3", 0.8206]], "relaxed_in": "r²SCAN+rVV10", "starting_structure": "a calculated one from the Open Quantum Materials Database"}, "ground_state": {"method": "r²SCAN+rVV10", "program": "dft", "energy_above_hull_meV_per_atom": 12, "magnetic_order": "none"}, "notes_on_the_results": {"notes": ["ε∞ is 4.36 and ε₀ is 11.0, and 1/ε∞ − 1/ε₀, as a mean over directions, is 0.139. The longitudinal polar modes that screen most lie at about 35 meV.", "Electrons, at M: the conductivity mass is 0.43, and α uses ⟨√m⟩² = 0.47. Summed over the polar modes, α is 1.89, and with a mean phonon of 35 meV the length √(ħ/2mω) is 15.3 Å. The polaron is bound by 67.1 meV, and its mass is 0.65. With the band's anisotropy, the coupling is taken to add to the polaron's mass as α = 2.10 would in a round band. By direction and band, the masses run from about 0.32 to 1.2 or more, so one mass stands for them only roughly.", "Holes, at Γ: the conductivity mass is 0.82, and α uses ⟨√m⟩² = 0.87, over 3 bands. Summed over the polar modes, α is 2.56, and with a mean phonon of 35 meV the length √(ħ/2mω) is 11.3 Å. The polaron is bound by 91.7 meV, and its mass is 1.4. The bands' mixing, which is left out, would make the polaron heavier. By direction and band, the masses run from about 0.28 to 1.7 or more, so one mass stands for them only roughly."]}, "run_times": {"this_property": ["r²SCAN+rVV10 finite-difference Γ-point phonons with their ground state (6 atoms, 72 k-points): 17 s on 16 vCPUs (AMD EPYC).", "r²SCAN DFPT permittivity and Born charges with their ground state (6 atoms, 72 k-points, further k-points of its own for the field's response): 20 s on 4 vCPUs (AMD EPYC).", "r²SCAN+rVV10 single point with band energies, 2 runs (6 atoms, 81 k-points): 7 s (bands at 56 k-points) and 8 s (bands at 98 k-points) on 4 vCPUs (AMD EPYC).", "Together these used 6.9 vCPU-minutes."]}}